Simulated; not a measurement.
{"formula": "Ba2CuO2Br", "space_group": "R-3m", "property": "infrared spectrum", "method": {"name": "r²SCAN+rVV10, from the harmonic vibrations at Γ and the Born charges, with the response to a field in r²SCAN", "program": "dft", "known_error": "In our tests of r²SCAN on 200 measured infrared and Raman lines of 41 crystals, half of the frequencies were within 1.6% and nine in ten within 7%, soft ones worst, but no intensity was compared with a measurement."}, "notes": ["By symmetry, the optical modes are 2A1g + 2Eg, seen in Raman spectra alone; and 3A2u + 3Eu, seen in infrared spectra alone.", "Only a few kinds of bond are examined in naming a mode's motion, so it may also stretch others.", "The lines are at their harmonic, transverse frequencies. Stability away from Γ wasn't calculated. Intensities are areas, averaged over directions and for a mole of the formula as it's written. A relative one has the largest as 100, and is null where symmetry forbids the line. Brackets give the direction of the field that is absorbed. Only the main shares of the kinetic energy are given.", "The remaining notes are on the crystal's structure and ground state.", "r²SCAN+rVV10 puts Cu's and Ag's filled d levels too high, so such a compound's gap is typically 0.8 to 1.5 eV too narrow, and can close."], "values": {"infrared_active_lines": 6, "strongest_line_cm-1": 302, "its_intensity_km_per_mol": 944, "total_intensity_km_per_mol": 1861, "highest_polar_longitudinal_frequency_cm-1": 688, "lines": [{"frequency_cm-1": 47, "symmetry": "Eg", "relative_intensity": null, "raman_active": true, "kinetic_energy": "Ba 90%"}, {"frequency_cm-1": 78, "symmetry": "Eu (⊥ c)", "relative_intensity": 4, "raman_active": false, "kinetic_energy": "Br 82%"}, {"frequency_cm-1": 114, "symmetry": "A1g", "relative_intensity": null, "raman_active": true, "kinetic_energy": "Ba 100%"}, {"frequency_cm-1": 121, "symmetry": "A2u (∥ c)", "relative_intensity": 7, "raman_active": false, "kinetic_energy": "Br 81%, Ba 19%"}, {"frequency_cm-1": 124, "symmetry": "Eu (⊥ c)", "relative_intensity": 20, "raman_active": false, "kinetic_energy": "Cu 76%, Ba 23%", "motion": "shifts CuO₂ groups"}, {"frequency_cm-1": 146, "symmetry": "A2u (∥ c)", "relative_intensity": 12, "raman_active": false, "kinetic_energy": "Cu 54%, O 24%, Ba 20%", "motion": "shifts CuO₂ groups"}, {"frequency_cm-1": 259, "symmetry": "Eg", "relative_intensity": null, "raman_active": true, "kinetic_energy": "O 90%", "motion": "turns CuO₂ groups"}, {"frequency_cm-1": 302, "symmetry": "Eu (⊥ c)", "relative_intensity": 100, "raman_active": false, "kinetic_energy": "O 91%", "motion": "bends CuO₂ groups"}, {"frequency_cm-1": 614, "symmetry": "A1g", "relative_intensity": null, "raman_active": true, "kinetic_energy": "O 100%", "motion": "stretches Cu–O symmetrically"}, {"frequency_cm-1": 649, "symmetry": "A2u (∥ c)", "relative_intensity": 55, "raman_active": false, "kinetic_energy": "O 69%, Cu 31%", "motion": "stretches Cu–O antisymmetrically"}]}, "structure": {"cell": {"a": 4.287, "c": 29.032}, "sites": [["Ba", "6c", 0, 0, 0.2484], ["Cu", "3a", 0, 0, 0], ["O", "6c", 0, 0, 0.0615], ["Br", "3b", 0, 0, 0.5]], "relaxed_in": "r²SCAN+rVV10", "starting_structure": "a measured one from the Crystallography Open Database"}, "ground_state": {"method": "r²SCAN+rVV10", "program": "dft", "energy_above_hull_meV_per_atom": 0, "magnetic_order": "none"}, "notes_on_the_results": {"notes": ["The Born charges, as means over directions and each element's atoms, are 2.64 for Ba, −0.01 for Cu, −1.99 for O and −1.29 for Br. A line's dipole needn't follow from the mean Born charges, since their principal values run from −0.72 to 1.43 for Cu."]}, "run_times": {"this_property": ["r²SCAN+rVV10 finite-difference Γ-point phonons with their ground state (6 atoms, 100 k-points): 13 s on 16 vCPUs (AMD EPYC).", "r²SCAN DFPT permittivity and Born charges with their ground state (6 atoms, 100 k-points, further k-points of its own for the field's response): 23 s on 4 vCPUs (AMD EPYC).", "Together these used 5.0 vCPU-minutes."]}}